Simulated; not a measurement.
{"formula": "Cu3Ag2Au2", "space_group": "C2/m", "property": "optical response and colour of a metal", "method": {"name": "r²SCAN", "program": "dft", "known_error": "In our tests on 21 metals, its reflectance near 633 nm missed the measured one by 4 percentage points in the median, but by 19 to 28 in copper, TiN and AuAl₂, and in an earlier test by 38 in VN."}, "notes": ["The spectrum is that of independent particles, without local fields or spin–orbit coupling. The free electrons' damping isn't calculated, but taken as 0.1 eV. The transitions between bands are smeared by 0.1 eV, and their lifetimes, which would smooth peaks and dips, are left out.", "A reflectance is a flat surface's at normal incidence, and the colour is that of its mirror reflection in daylight. They and ε are means over polarisations. The film is free-standing and has that mean ε, and the sunlight is AM1.5G. The sphere is far smaller than the wavelength, and a value for a range is a mean over photon energy.", "r²SCAN puts the filled d bands of Cu, Ag and Au too high, so any transitions from them begin too low, in a true metal by some tenths of an eV.", "The lowest plasmon is taken as the first energy at which ε₁ rises through zero with an ε₂ under 2, or under 5 if that zero is sharp."], "values": {"unscreened_plasma_energy_of_free_electrons_eV": 7.88, "least_unscreened_plasma_energy_over_polarisations_eV": 7.64, "polarisation_of_plasmon_and_onset": "none, as they are those of the mean ε", "lowest_plasmon_eV": null, "interband_onset_eV": null, "reflectance_percent": {"450 nm": 53, "550 nm": 66, "633 nm": 78, "650 nm": 81}, "permittivity_at_633_nm": {"ε1": -11, "ε2": 5.6}, "interband_ε2": {"0.5 eV": 87, "0.75 eV": 29, "1 eV": 11, "1.25 eV": 5.3, "1.5 eV": 3.0, "2 eV": 5.1, "3 eV": 6.5, "5 eV": 4.6}, "plasmonic_quality_−ε1/ε2_at_633_nm": 2.0, "colour_CIELAB": {"L*": 85, "a*": 3, "b*": 12, "C*": 12}, "sunlight_absorbed_by_an_opaque_piece_percent": 20, "daylight_through_a_10_nm_film_percent": 46, "width_of_hyperbolic_range_eV": 0.0, "absorption_of_a_small_sphere_in_water_um2_per_um3": {"400 to 700 nm": 31, "700 to 1350 nm": 1.1}, "mean_interband_ε2_from_800_to_2500_nm": 21}, "structure": {"cell": {"a": 8.761, "b": 3.931, "c": 6.117, "beta": 96.17}, "sites": [["Cu", "2a", 0, 0, 0], ["Cu", "4i", 0.2756, 0, 0.8674], ["Ag", "4i", 0.1448, 0, 0.4202], ["Au", "4i", 0.4309, 0, 0.2549]], "relaxed_in": "r²SCAN", "starting_structure": "a calculated one from the Alexandria database"}, "ground_state": {"method": "r²SCAN", "program": "dft", "energy_above_hull_meV_per_atom": 49, "magnetic_order": "none"}, "notes_on_the_results": {"notes": ["The free electrons' plasma energy is 7.88 eV (8.1 along b, 7.9 at 24° from a and 7.6 at 17° from c). The mean ε₁ first rises through zero at 7.53 eV, but with an ε₂ of 2.8 that is too damped to count as a plasmon. With such a loss a zero counts only if its width is under a fifth of its energy, and this one's width is more than that energy. The mean ε has no plasmon up to 22 eV.", "Up to 8 eV, the mean ε₂ of the transitions between bands has a local peak of 6.4 at 2.8 eV. It is already over 1 at 0.3 eV, the lowest energy that is looked at, so no onset is given.", "The absorption of a small sphere of it in water has no strong, clear peak between 0.5 and 5 eV, but rises to 92 μm² per μm³ by 5 eV. The sphere's plasmon needs ε₁ near −3.5 and a small ε₂.", "From 7.25 eV to 7.78 eV, ε₁ is negative for one polarisation and positive for another. But to count as hyperbolic it has to be larger in size than ε₂ in both, and no such range is 0.05 eV wide. Within that stretch it comes nearest at 7.58 eV, where ε is −0.14 + 2.7i at 3° from c and 0.14 + 2.8i nearly perpendicular to the bc plane."]}, "run_times": {"this_property": ["r²SCAN single point with independent-particle optics (7 atoms, 576 k-points, 102 bands, k·p interpolation between the k-points): 2.3 min on 4 vCPUs (AMD EPYC)."]}}